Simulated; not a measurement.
{"formula": "Ba3Y2O5F2", "space_group": "I4/mmm", "property": "large polarons", "method": {"name": "r²SCAN, by Fröhlich's model and Feynman's solution of it, from the band masses, the Born charges and the vibrations at Γ", "program": "dft", "known_error": "In our tests on six simple semiconductors and halides, the electrons' coupling lay within 20% of the value that follows from measurements in five (listed by Devreese, arXiv:cond-mat/0004497) and was half of it in CuCl (whose measured phonon we took from memory), and holes, edges of d or f bands and compounds of Pb, Bi or Po weren't tested."}, "notes": ["The remaining notes are on the crystal's structure and ground state.", "The gap in r²SCAN is typically 20 to 30% too narrow, by our tests."], "caution": "Some of these results are doubtful; see the notes after them.", "structure": {"cell": {"a": 4.399, "c": 22.491}, "sites": [["Ba", "2a", 0, 0, 0], ["Ba", "4e", 0, 0, 0.1765], ["Y", "4e", 0, 0, 0.4043], ["O", "2b", 0, 0, 0.5], ["O", "8g", 0, 0.5, 0.1075], ["F", "4e", 0, 0, 0.2947]], "relaxed_in": "r²SCAN", "starting_structure": "a calculated one, made by putting other elements into a structure from the Materials Project or the Crystallography Open Database and relaxing it with the learned potential PET-OMat"}, "values": {"electron_frohlich_coupling": null, "electron_polaron_binding_meV": null, "electron_polaron_mass_m_e": null, "hole_frohlich_coupling": null, "hole_polaron_binding_meV": null, "hole_polaron_mass_m_e": null, "mean_longitudinal_polar_phonon_meV": null}, "ground_state": {"method": "r²SCAN", "program": "dft", "energy_above_hull_meV_per_atom": 21, "magnetic_order": "none"}, "notes_on_the_results": {"notes": ["A vibration at Γ is imaginary, at 51i cm⁻¹, so the crystal would distort. That vibration's kinetic energy is 74% Ba and 22% O. The model can't be solved with that vibration. ε∞, which doesn't depend on the vibrations, is 3.41."]}, "run_times": {"this_property": ["r²SCAN DFPT Γ-point phonons, permittivity and Born charges with their ground state (12 atoms, 49 k-points, further k-points of its own for the field's response): 24 s on 16 vCPUs (Intel Xeon).", "r²SCAN single point with band energies, 7 runs (12 atoms, 49 k-points): from 8 s (bands at 3 k-points) to 17 s (bands at 49 k-points) on 4 vCPUs (Intel Xeon), summing to 76 s.", "Together these used 11 vCPU-minutes."]}}